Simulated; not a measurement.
{"formula": "Y2NiCoO6", "space_group": "P2_1/c", "property": "effective masses", "method": {"name": "r²SCAN+U without spin–orbit coupling or phonons, as the bare bands' conductivity masses, averaged over each edge's carriers at 300 K", "program": "The DFT code and BoltzTraP2 26.3.1", "known_error": "We have no test on magnets, whose masses depend strongly on the functional and the U."}, "notes": ["A carrier's mass is the harmonic mean over directions.", "The distance to the next band is the least at one k-point, among the states within 0.1 eV of the edge.", "A density-of-states mass is that of one band with both spins which would hold as many carriers.", "The moments are held in their order, which a real crystal may have lost at 300 K. Another order, even of nearly the same energy, can halve or double a heavy mass.", "These masses can depend strongly on the U, and with the same U two codes differed by a quarter in one of our tests. Real carriers in such a crystal may hop as small polarons, which are left out.", "Coordinates of k are in the reciprocal axes of the conventional cell.", "The remaining notes are on the crystal's structure and ground state.", "In our tests on oxides, the gap in r²SCAN with a U missed measured ones by 0.5 eV on average, and was about as often too wide as too narrow.", "r²SCAN+U can choose the wrong magnetic order, or give one to a crystal that really has none."], "caution": "Some of these results are doubtful; see the notes after them.", "structure": {"cell": {"a": 5.192, "b": 5.53, "c": 9.048, "beta": 124.8}, "sites": [["Y", "4e", 0.23, 0.0719, 0.7493], ["Ni", "2a", 0, 0, 0], ["Co", "2d", 0.5, 0, 0.5], ["O", "4e", 0.1529, 0.1886, 0.4501], ["O", "4e", 0.2617, 0.7064, 0.4465], ["O", "4e", 0.3597, 0.0315, 0.2582]], "relaxed_in": "r²SCAN+U (U = 2.4 eV on Ni and 2.3 eV on Co)", "starting_structure": "a calculated one from the Alexandria database"}, "values": {"electron_mass_mₑ": 2.0, "electron_masses_by_direction_mₑ": {"along b": 1.7, "at 4° from the normal to the ab plane": 1.8, "at 4° from a": 3.1}, "electron_density_of_states_mass_mₑ": 3.4, "effective_density_of_conduction_states_at_300_K_per_cm3": 1.6e+20, "conduction_bottom_at": "near k = (0.42, 0.43, −0.42)", "distance_to_the_next_conduction_band_of_its_spin_eV": 0.0, "distance_to_the_conduction_bottom_of_the_other_spin_eV": 0.53, "hole_mass_mₑ": 1.1, "hole_masses_by_direction_mₑ": {"at 10° from the normal to the ab plane": 0.68, "along b": 1.4, "at 10° from a": 2.0}, "hole_density_of_states_mass_mₑ": 1.1, "effective_density_of_valence_states_at_300_K_per_cm3": 2.8e+19, "valence_top_at": "zone-boundary point k = (0.5, 0, 0)", "distance_to_the_next_valence_band_of_its_spin_eV": 0.0, "distance_to_the_valence_top_of_the_other_spin_eV": 0.48}, "ground_state": {"method": "r²SCAN+U", "program": "dft", "energy_above_hull_meV_per_atom": 0, "magnetic_order": "ferromagnetic"}, "notes_on_the_results": {"notes": ["HSE06 puts the conduction bottom at zone-boundary point k = (0.5, 0.5, −0.5), so the electrons' masses may differ from these.", "The gap of these bands, 0.94 eV, is well under HSE06's, 1.76, but HSE06 can overstate the gaps of such compounds, so either may be the nearer.", "The remaining notes are on the crystal's structure and ground state.", "Learned potentials relaxed some other structures of this formula and put them higher, and DFT didn't calculate them, so one may still be lower."]}, "run_times": {"this_property": ["r²SCAN+U single point with band energies, 7 runs (20 atoms, 192 k-points, spin-polarised): from 25 s (bands at 1 k-point) to 66 s (bands at 320 k-points) on 16 vCPUs (AMD EPYC), summing to 5.0 min.", "BoltzTraP2, band interpolation and Boltzmann transport (20 atoms, 9 bands, 599 irreducible k-points): 38 s on 4 vCPUs (AMD EPYC).", "Together these used 83 vCPU-minutes."]}}